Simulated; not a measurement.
{"series": "Exchange of Br in MBr2 with H2O, in the gas", "what_changes": "the central atom, M", "about": "These values are gathered from the members' own records, and the series may have further members that aren't given here. A pair of members is compared in the methods that have both. The methods disagree on it if two put it in opposite orders, each by more than any stated margin, and it's otherwise too close to tell if one is within that margin. Signs are counted likewise. A percentage is null where the mean size is within the margin. Agreement between methods doesn't show that they're right.", "quantities": [{"quantity": "the reaction's enthalpy at 298 K, in kJ/mol", "methods_and_checks": ["Single points, in Gaussian bases, on PBE0-D3(BJ) structures, with shared vibrational and spin–orbit terms. CCSD(T) is in a triple-zeta basis, with MP2's correction to quadruple zeta. A member may never have been made. The check that follows covers only the members that are marked as within it. On 30 measured exchange enthalpies (nearly all the mean, per ligand, of replacing all of a centre's halides, methyls or hydrides with HF or water), ωB97M-V is off by a mean of 5 kJ/mol (11%), and passes the marks that were set beforehand."], "members": [{"member": "MgBr2", "ωB97M-V": 80.1, "PBE0-D3(BJ)": 87.3, "r²SCAN-D4": 81.3, "ωB97M(2)": 83.4, "CCSD(T)": 76.9}, {"member": "ZnBr2", "ωB97M-V": 102.0, "PBE0-D3(BJ)": 106.7, "r²SCAN-D4": 98.5, "ωB97M(2)": 102.2, "CCSD(T)": 99.8}, {"member": "SeBr2", "ωB97M-V": 59.7, "PBE0-D3(BJ)": 66.8, "r²SCAN-D4": 60.0, "ωB97M(2)": 59.2, "CCSD(T)": 62.5}, {"member": "TeBr2", "ωB97M-V": 67.2, "PBE0-D3(BJ)": 75.4, "r²SCAN-D4": 66.7, "ωB97M(2)": 66.8, "CCSD(T)": 68.7}], "agreement": {"margin": 4.0, "all methods": {"on_each_member's_sign": {"agree": 4, "disagree": 0}, "on_each_pair's_order": {"agree": 6, "disagree": 0}}, "PBE0-D3(BJ) against ωB97M-V": {"on_each_member's_sign": {"agree": 4, "disagree": 0}, "on_each_pair's_order": {"agree": 6, "disagree": 0}, "mean_difference": 6.8, "mean_absolute_difference_as_percent_of_the_mean_size": 8.8, "mean_absolute_difference_in_changes_between_members_as_percent_of_their_mean_size": 7.6}, "r²SCAN-D4 against ωB97M-V": {"on_each_member's_sign": {"agree": 4, "disagree": 0}, "on_each_pair's_order": {"agree": 6, "disagree": 0}, "mean_difference": -0.625, "mean_absolute_difference_as_percent_of_the_mean_size": 1.8, "mean_absolute_difference_in_changes_between_members_as_percent_of_their_mean_size": 10.7}, "ωB97M(2) against ωB97M-V": {"on_each_member's_sign": {"agree": 4, "disagree": 0}, "on_each_pair's_order": {"agree": 6, "disagree": 0}, "mean_difference": 0.65, "mean_absolute_difference_as_percent_of_the_mean_size": 1.4, "mean_absolute_difference_in_changes_between_members_as_percent_of_their_mean_size": 8.6}, "CCSD(T) against ωB97M-V": {"on_each_member's_sign": {"agree": 4, "disagree": 0}, "on_each_pair's_order": {"agree": 6, "disagree": 0}, "mean_difference": -0.275, "mean_absolute_difference_as_percent_of_the_mean_size": 3.1, "mean_absolute_difference_in_changes_between_members_as_percent_of_their_mean_size": 15.5}}}, {"quantity": "the saddle point's enthalpy over the separate reactants at 298 K, in kJ/mol", "methods_and_checks": ["Single points, in Gaussian bases, on PBE0-D3(BJ) structures, with shared vibrational and spin–orbit terms. CCSD(T) is in a triple-zeta basis, with MP2's correction to quadruple zeta. A member may never have been made. The check that follows covers only the members that are marked as within it. A check on 9 measured activation energies (of β-hydride elimination from alkyls of B, Al and Ga, and of the decay of SiH4, Si2H6 and GeH4) missed its marks, as only 5 gave a saddle in PBE0. With ωB97M-V added for such saddles, 9 of the same cases give one, and ωB97M-V is off by a mean of 10 kJ/mol (6.3%), and most on Si2H6, whose saddle lies under its products. Its changes between like molecules are 83% off, and too few are clear for a verdict. Any complex of the two reactants isn't calculated here. Where a Lewis acid meets a base such as NH3 or H2O, the barrier from their complex can be higher by 100 kJ/mol or more."], "members": [{"member": "ZnBr2", "note": "PBE0-D3(BJ) gave no saddle here that could be followed down to both sides, so for this barrier the structures and vibrations of the saddle and the reactants are ωB97M-V's. In enthalpy the saddle lies below the separate products, so parting those takes more than this barrier.", "ωB97M-V": 73.2, "PBE0-D3(BJ)": 70.5, "r²SCAN-D4": 60.3, "ωB97M(2)": 74.1, "CCSD(T)": 68.7}, {"member": "SeBr2", "ωB97M-V": 96.0, "PBE0-D3(BJ)": 85.0, "r²SCAN-D4": 73.2, "ωB97M(2)": 96.0, "CCSD(T)": 100.8}, {"member": "TeBr2", "ωB97M-V": 70.3, "PBE0-D3(BJ)": 63.8, "r²SCAN-D4": 52.3, "ωB97M(2)": 70.3, "CCSD(T)": 73.1}], "agreement": {"margin": 4.0, "all methods": {"on_each_member's_sign": {"agree": 3, "disagree": 0}, "on_each_pair's_order": {"agree": 2, "disagree": 1}}, "PBE0-D3(BJ) against ωB97M-V": {"on_each_member's_sign": {"agree": 3, "disagree": 0}, "on_each_pair's_order": {"agree": 2, "disagree": 0, "too_close_to_tell": 1}, "mean_difference": -6.73, "mean_absolute_difference_as_percent_of_the_mean_size": 8.4, "mean_absolute_difference_in_changes_between_members_as_percent_of_their_mean_size": 32.3}, "r²SCAN-D4 against ωB97M-V": {"on_each_member's_sign": {"agree": 3, "disagree": 0}, "on_each_pair's_order": {"agree": 2, "disagree": 0, "too_close_to_tell": 1}, "mean_difference": -17.9, "mean_absolute_difference_as_percent_of_the_mean_size": 22.4, "mean_absolute_difference_in_changes_between_members_as_percent_of_their_mean_size": 38.5}, "ωB97M(2) against ωB97M-V": {"on_each_member's_sign": {"agree": 3, "disagree": 0}, "on_each_pair's_order": {"agree": 2, "disagree": 0, "too_close_to_tell": 1}, "mean_difference": 0.3, "mean_absolute_difference_as_percent_of_the_mean_size": 0.4, "mean_absolute_difference_in_changes_between_members_as_percent_of_their_mean_size": 3.5}, "CCSD(T) against ωB97M-V": {"on_each_member's_sign": {"agree": 3, "disagree": 0}, "on_each_pair's_order": {"agree": 2, "disagree": 0, "too_close_to_tell": 1}, "mean_difference": 1.03, "mean_absolute_difference_as_percent_of_the_mean_size": 5.1, "mean_absolute_difference_in_changes_between_members_as_percent_of_their_mean_size": 36.2}}}]}